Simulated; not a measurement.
{"formula": "FrFeI3", "space_group": "C2/c", "property": "magnetic ground state among collinear orders", "method": {"name": "r²SCAN+U+rVV10 (U = 2.5 eV on Fe)", "program": "dft", "known_error": "On oxides and halides with a U in our tests, it told rightly whether a magnet has a net moment or is an antiferromagnet in 158 of 184, missed measured ordered moments by 0.3 μB on average, and gave an order to 10 of 11 that really have none."}, "notes": ["The moments are spins alone, and a site's is that within a sphere whose radius is about 0.4 of its atom's shortest bond.", "The values with spin–orbit coupling rest on a further run, with no atom moved and the spins started along c. All the others leave it out.", "Nearly all the compounds of Fr from which the hull is built are copies of like elements' compounds, so a missing competing phase is likelier than usual.", "In our tests on five chlorides and bromides, the gap in r²SCAN with a U was up to 1.5 eV too narrow.", "With spin–orbit coupling a gap in r²SCAN+U+rVV10 is usually too narrow, so it needn't be nearer the real one than the gap without.", "With a U, an order of the d orbitals can distort a crystal far more than it really does."], "caution": "Some of these results are doubtful; see the notes after them.", "values": {"magnetic_order": "antiferromagnetic", "kind_of_order_is_decided_in_this_method": true, "net_moment_μB_per_formula_unit": 0.0, "site_moments_μB": {"Fe": [3.64, -3.64]}, "with_spin_orbit": {"sizes_of_spin_moments_μB": {"Fe": 3.63}}, "without_it_on_the_same_k_points": {"sizes_of_spin_moments_μB": {"Fe": 3.63}}, "list_of_orders": [{"order": "the ground state's order (spins opposed in all of the Fe–Fe pairs at 3.41 Å, none at 8.13 Å and all at 8.18 Å)", "energy_meV_per_magnetic_atom": -12.4}, {"order": "spins opposed in all of the Fe–Fe pairs at 3.41 Å, all at 8.13 Å and half at 8.18 Å", "energy_meV_per_magnetic_atom": -12.0}, {"order": "spins opposed in all of the Fe–Fe pairs at 3.41 Å, none at 8.13 Å and none at 8.18 Å", "energy_meV_per_magnetic_atom": -9.8}, {"order": "spins opposed in half of the Fe–Fe pairs at 3.41 Å, all at 8.13 Å and none at 8.18 Å", "energy_meV_per_magnetic_atom": -9.6}, {"order": "parallel spins", "energy_meV_per_magnetic_atom": 0}]}, "structure": {"cell": {"a": 8.128, "b": 14.177, "c": 6.817, "beta": 90.3}, "sites": [["Fr", "4e", 0, 0.3318, 0.25], ["Fe", "4a", 0, 0, 0], ["I", "4e", 0, 0.8366, 0.25], ["I", "8f", 0.2444, 0.0804, 0.2426]], "relaxed_in": "r²SCAN+U+rVV10 (U = 2.5 eV on Fe)", "starting_structure": "a guess, made by putting other elements into another crystal's structure, with its cell estimated from like compounds, by learned potentials and a fit to DFT's volumes"}, "ground_state": {"method": "r²SCAN+U+rVV10", "program": "dft", "energy_above_hull_meV_per_atom": 0}, "notes_on_the_results": {"notes": ["By their coarse meshes of k-points, the list's energies can be several meV off.", "The crystal's relaxation began in space group P6_3/mmc with 10 atoms in the primitive cell, and didn't keep that symmetry.", "Spins are opposed in all of the Fe–Fe pairs at 3.41 Å. The spins form alternating (011) layers, 3.1 Å apart. In the usual hexagonal axes of the undistorted crystal, they are (102) layers.", "This is the lowest state found from 11 collinear starts. The list's distances and energies, per Fe, are from rougher runs with fewer k-points, on the structure relaxed from parallel spins. With the two compared states relaxed and with the full k-points, this state lies 11.1 meV per Fe below parallel spins. The list leaves out further states, from −8.2 up.", "The electrons with a U may settle in several states, and this is the lowest that a search found in this cell. The orbitals with a U have less symmetry than the starting structure, and the atoms were free to follow. A run that starts from free atoms' orbitals, with high parallel spins, ends instead in another insulating state. Before DFT's relaxation, which may have begun from a structure that a learned potential had relaxed, that lies 6 meV per atom above the lowest state that a search of the orbitals finds.", "The ground state's band edges weren't searched for again with spin–orbit coupling, so its gap with that may be too wide."]}}